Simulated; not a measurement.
{"formula": "K3Er2YSe6", "space_group": "C2/m", "property": "effective masses", "method": {"name": "r²SCAN+rVV10 without spin–orbit coupling or phonons, as the bare bands' conductivity masses, averaged over each edge's carriers at 300 K", "program": "Our DFT code and BoltzTraP2 26.3.1", "known_error": "We have no test with 4f electrons in the core, and in our tests against HSE06 with spin–orbit coupling, r²SCAN's mean masses were 8% off for the electrons of 12 semiconductors and 13% off for the holes of nine, which were mostly too light."}, "notes": ["A carrier's mass is the harmonic mean over directions.", "The distance to the next band is the least at one k-point, among the states within 0.1 eV of the edge.", "Real 4f levels, which are left out, can lie within the gap, and then take the place of a band edge.", "Spin–orbit coupling splits a degenerate valence top, and can make the holes' density-of-states mass lighter.", "Coordinates of k are in the reciprocal axes of the conventional cell.", "The remaining notes are on the crystal's structure and ground state.", "Er is calculated as trivalent, with its 4f electrons held in the core, so their moment and levels are left out. Its PAW file is pslibrary's, regenerated with an added f projector that was set by agreement with VASP.", "The gap in r²SCAN+rVV10 is usually too narrow, but the 4f levels that are left out, above all Pr's and Tb's, can really lie inside a wide gap, and make the real one narrower still."], "structure": {"cell": {"a": 7.181, "b": 12.438, "c": 7.92, "beta": 107.6}, "sites": [["K", "2a", 0, 0, 0], ["K", "4g", 0, 0.3339, 0], ["Er", "4h", 0, 0.1668, 0.5], ["Y", "2d", 0, 0.5, 0.5], ["Se", "4i", 0.2327, 0, 0.7063], ["Se", "8j", 0.2369, 0.332, 0.7066]], "relaxed_in": "r²SCAN+rVV10", "starting_structure": "a calculated one from the Alexandria database"}, "values": {"electron_mass_mₑ": 0.52, "electron_masses_by_direction_mₑ": {"along a": 0.46, "along b": 0.46, "normal to the ab plane": 0.72}, "electron_density_of_states_mass_mₑ": 1.4, "effective_density_of_conduction_states_at_300_K_per_cm3": 4e+19, "conduction_bottom_at": "zone-boundary point k = (0, 1, 0)", "distance_to_the_next_conduction_band_eV": 0.38, "hole_mass_mₑ": 0.69, "hole_masses_by_direction_mₑ": {"along a": 0.5, "along b": 0.5, "normal to the ab plane": 3.0}, "hole_density_of_states_mass_mₑ": 1.4, "effective_density_of_valence_states_at_300_K_per_cm3": 4e+19, "valence_top_at": "Γ", "distance_to_the_next_valence_band_eV": 0.0}, "ground_state": {"method": "r²SCAN+rVV10", "program": "our DFT code", "energy_above_hull_meV_per_atom": 0, "magnetic_order_without_4f_moments": "none"}, "notes_on_the_results": {"notes": ["Two bands meet at the valence top, to within 5 meV."]}, "run_times": {"this_property": ["Our DFT code, r²SCAN+rVV10 single point with band energies, 6 runs (12 atoms, 30 k-points): from 13 s (bands at 53 k-points) to 48 s (bands at 320 k-points) on 16 vCPUs (Intel Xeon), summing to 3.5 min.", "BoltzTraP2, band interpolation and Boltzmann transport (12 atoms, 6 bands, 776 irreducible k-points): 25 s on 4 vCPUs (AMD EPYC).", "Together these used 58 vCPU-minutes."]}}